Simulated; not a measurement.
{"formula": "HfO2", "space_group": "P4_2/mnm", "property": "point defect", "of": {"defect": "C on O's site"}, "method": {"name": "r²SCAN supercell at one k-point, searched from several starting structures in PBEsol, corrected for its size, and set against HSE06's band edges", "program": "VASP 6.6.1, with our DFT code for the band edges and the permittivity, and pydefect 0.10.1 for the correction", "known_error": "Twenty-four acceptors' levels were 0.26 eV from measured ones on average, and mostly too deep; formation energies were 0.5 eV off for Schottky and Frenkel pairs, nearly all in halides, and a like calculation of neutral oxygen vacancies was 0.8 eV off."}, "notes": ["Charges from +4 to −2 were calculated, in a supercell of 72 atoms whose images lie 9.7 Å apart. There, at one mean-value k-point, away from Γ, VASP relaxed 28 defect structures with PBEsol, and then, with r²SCAN, the best at each charge that the defect held. A relaxation stops, often at its first step in the second functional, once it is predicted to gain under 4 meV more in the first or 8 meV in the second, and that gain is counted. One that runs out of steps may have up to 50 meV left. The size correction (after Kumagai and Oba) uses a static permittivity of 25 to 29 by axis.", "No charge more positive than +4 was calculated, though it may reach one, so a level may be missing, and the formation energy too high. Each charge's spin was chosen at a k-point that splits degenerate levels, and in PBEsol unless another came close there, so a higher one may be the true one. Only the nearest neighbours are listed, so longer bonds may be left out. HSE06 often makes so wide a gap too narrow, by a few tenths of an eV or, in the widest, by over 2 eV, so levels may lie further from one edge or both than is given, and one just inside the true gap may be missed. The edges' error also passes into the formation energies of charged states, and of those with a shallow or localised carrier.", "The remaining notes are on the crystal's structure and ground state.", "The gap in r²SCAN is typically 20 to 30% too narrow, by our tests."], "values": {"host_band_gap_eV": 5.63, "stable_charges": [4, 0, -1, -2], "further_charges_may_be_stable": true, "transition_levels": [{"charges": "+4/0", "above_valence_band_eV": 2.57, "below_conduction_band_eV": 3.06}, {"charges": "0/-1", "above_valence_band_eV": 2.62, "below_conduction_band_eV": 3.01}, {"charges": "-1/-2", "above_valence_band_eV": 3.25, "below_conduction_band_eV": 2.39}], "formation_energy_with_fermi_level_at_valence_band_top_eV": {"+4": -5.53, "+3": -2.56, "+2": 0.58, "+1": 2.59, "0": 4.77, "-1": 7.39, "-2": 10.64}, "formation_energy_with_fermi_level_in_mid_gap_eV": 4.57, "growth_for_these_energies": {"favours_the_defect": "most", "chemical_potentials_from_elements_at_0_K_eV": {"C": 0.0, "O": -4.56}, "in_equilibrium_with": ["elemental C", "solid HfC from the Materials Project"]}, "unpaired_electrons": {"+4": 0, "0": 2, "-1": 1, "-2": 0}, "capture_of_a_carrier": {"charge_before": 3, "captures": "hole", "zero_phonon_line_eV": 2.97, "relaxation_energy_eV": 1.77, "mean_phonon_energy_meV": 65, "huang_rhys_factor": null, "classical_barrier_to_nonradiative_capture_eV": 0.2, "emission_peak_if_radiative_eV": 1.2, "emission_width_at_300_K_eV": 0.86}}, "structure": {"cell": {"a": 4.838, "c": 3.22}, "sites": [["Hf", "2a", 0, 0, 0], ["O", "4f", 0.3051, 0.3051, 0]], "relaxed_in": "r²SCAN", "starting_structure": "a calculated one from the Materials Project"}, "ground_state": {"method": "r²SCAN", "program": "our DFT code", "energy_above_hull_meV_per_atom": 41, "magnetic_order": "none"}, "notes_on_the_results": {"notes": ["Aligned by the mean electrostatic potential, HSE06's valence-band top lies 0.69 eV below r²SCAN's, and its conduction-band bottom 0.47 eV above r²SCAN's, whose gap is 4.47 eV with the supercell's settings. These values leave out spin–orbit coupling, which hardly changes the ground state's gap. Unless it is said below, a deep level stays put while those edges move, so its depth changes by that edge's shift.", "The level (+4/0) takes more than one electron at once (negative U), and there the charge +3 lies 0.39 eV higher, +2 lies 0.96 eV higher and +1 lies 0.40 eV higher.", "At a charge of −2, it has 3 Hf at 2.05 Å, where O had 3 Hf at 2.09 Å, and lies 0.4 Å off the site. At a charge of −1, with one unpaired electron and 60% of the atoms' spin on one C, it has 3 Hf at 2.11 Å, where O had 3 Hf at 2.09 Å. At a charge of 0, with two unpaired electrons and 60% of the atoms' spin on one C, it has 3 Hf at 2.18 to 2.22 Å, where O had 3 Hf at 2.09 Å. At a charge of +4, it has 2 O at 1.33 to 1.36 Å, where O had 3 Hf at 2.09 Å (of which 3 Hf are now 2.61 to 3.25 Å away), and lies 1.8 Å off the site.", "At a charge of +3 the defect can capture a hole from the valence-band top, which frees 2.97 eV. The atoms then move, by 9.1 amu^½ Å in mass-weighted distance, and give 1.77 eV to phonons, so the emission peaks at 1.20 eV. Of that relaxation, 0.18 eV is the correction for the cell's size, mostly for the ions' polarisation beyond it. The motion and its forces are only those within the cell. By the forces that set off that motion, the phonons' mean energy is 65 meV, and so the Huang–Rhys factor is 27. That makes the band 0.80 eV wide at half its height in the cold, and 0.86 eV at 300 K. The two states' parabolas cross 0.20 eV up, which is the classical barrier to capture without light. Any error in HSE06's gap passes into these energies. This capture is at the level (+4/+3), 2.97 eV above the valence-band top and 2.67 eV below the conduction-band bottom. That isn't among the levels above, since the state at a charge of +3 misses being stable by 0.39 eV where it comes nearest. In that state, with one unpaired electron and 54% of the atoms' spin on one C, it has 2 O at 1.41 Å, where O had 3 Hf at 2.09 Å (of which 3 Hf are now 2.47 to 2.65 Å away), and lies 1.2 Å off the site, and 2 O atoms have moved 0.7 Å towards the defect's site. Stiff modes rule the phonons' mean energy, and far softer ones the atoms' motion, so that Huang–Rhys factor can't be trusted. The hole is taken from its band's edge, though by this method it first traps itself in this crystal, by 0.31 eV, which would lower the zero-phonon line by as much. In our tests in GaN, this method's emission peaks were 0.15 to 0.9 eV too low.", "O₂ is taken as no richer than at 1000 K and 1 bar, and all else is at 0 K. With the Fermi level less than 1.38 eV above the valence-band top, or less than 0.32 eV below the conduction-band bottom, its energy is below zero, so it would form until it had pushed the Fermi level back.", "The remaining notes are on the crystal's structure and ground state.", "The crystal lies 41 meV per atom above another structure of this formula, a measured one (COD 1528988) in space group P2_1/c."]}, "run_times": {"this_property": ["Our DFT code, r²SCAN single point (6 atoms, 175 k-points): 6 s on 4 vCPUs (Intel Xeon).", "Our DFT code, HSE06 single point with band energies (6 atoms, 64 k-points, bands at 1 k-point): 12 s on 16 vCPUs (Intel Xeon).", "Our DFT code, r²SCAN single point with band energies (6 atoms, 250 k-points, bands at 4 k-points): 4 s on 4 vCPUs (Intel Xeon).", "Our DFT code, r²SCAN DFPT Γ-point phonons, permittivity and Born charges with their ground state (6 atoms, 175 k-points, further k-points of its own for the field's response): 26 s on 4 vCPUs (Intel Xeon).", "pydefect, finite-size charge corrections, 41 runs: 2 to 5 s each on 4 vCPUs (AMD EPYC), summing to 91 s.", "Its runs, timed or not, include those on the perfect crystal, and any on an element, but not those behind its hull of competing phases."]}}